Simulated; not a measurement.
{"material": "amorphous Si₅₀H₂₇N₁₃B₁₀ at 1.971 g/cm³", "nominal_atomic_percent": {"B": 10.0, "H": 27.0, "N": 13.0, "Si": 50.0}, "how_its_cells_were_made": "Learned potentials (NEPs) cooled 6 melts of about 123 atoms (starting temperature 2700 to 3400 K) at 6.3 to 25 K/ps, at the stated density. Of several coolings of each, the amorphous one of lowest energy was annealed by the learned potential PET-MAD. The amorphous ones were 6 from NEP89. VASP, in r²SCAN+rVV10 without spin, then relaxed each glass's atoms at 0 K. Springs hindered gas molecules from forming while it was hot. The density is an input. So fast a quench leaves far more dangling bonds than a real film has, and the composition may really crystallise or unmix.", "cell": "Number 5 of 6. One cell's values scatter about the glass's.", "atoms_in_the_cell": {"B": 13, "H": 33, "N": 16, "Si": 62}, "structure": {"method": "A learned potential's quench, last relaxed in r²SCAN+rVV10 by our DFT code.", "cubic_cell_side_angstrom": 12.169, "positions_angstrom": {"B": [[2.61, 1.47, 11.84], [0.38, 4.76, 4.74], [1.82, 12.16, 11.38], [2.82, 0.02, 0.64], [4.23, 0.88, 12.11], [11.47, 5.39, 0.63], [3.75, 4.13, 4.66], [1.34, 9.41, 2.85], [8.73, 7.65, 7.26], [10.88, 4.7, 4.42], [7.32, 5.39, 3.84], [3.37, 0.85, 10.49], [5.75, 1.53, 0.29]], "H": [[11.04, 5.21, 7.86], [4.4, 7.6, 11.86], [4.25, 3.48, 1.8], [9.32, 9.94, 9.13], [0.77, 5.0, 5.86], [1.21, 9.7, 4.01], [6.45, 6.11, 8.18], [0.71, 4.75, 10.22], [9.38, 4.23, 2.96], [3.08, 3.29, 3.91], [10.89, 3.56, 2.64], [7.44, 5.77, 4.97], [3.84, 7.21, 6.19], [2.79, 6.75, 3.49], [0.76, 5.61, 3.95], [6.68, 3.85, 2.62], [3.46, 3.27, 8.08], [8.88, 7.41, 8.44], [2.26, 8.48, 2.84], [0.69, 7.73, 8.29], [6.21, 7.42, 1.1], [3.5, 1.29, 9.39], [6.25, 7.41, 10.4], [3.22, 4.25, 5.73], [10.83, 9.37, 4.12], [3.22, 5.61, 8.54], [1.5, 6.14, 9.78], [9.97, 6.06, 10.26], [8.96, 6.72, 6.53], [1.14, 2.67, 9.23], [5.12, 6.65, 4.01], [9.27, 7.5, 4.48], [10.07, 5.29, 5.1]], "N": [[10.34, 4.11, 3.27], [6.1, 4.86, 0.82], [0.22, 9.02, 2.04], [3.41, 5.24, 0.11], [1.85, 7.41, 0.34], [9.6, 8.41, 2.03], [2.28, 2.82, 12.09], [1.16, 5.6, 10.55], [6.74, 4.12, 3.6], [11.28, 6.83, 0.6], [0.65, 4.85, 0.94], [10.03, 8.77, 11.33], [8.48, 6.58, 0.14], [0.89, 2.31, 2.61], [7.79, 6.2, 2.74], [10.39, 4.5, 0.15]], "Si": [[3.6, 0.15, 6.55], [6.66, 3.25, 6.79], [3.34, 9.44, 2.03], [1.54, 1.58, 6.12], [7.86, 10.25, 5.42], [6.93, 8.59, 6.82], [3.98, 10.15, 7.77], [6.72, 0.9, 1.9], [3.95, 5.83, 3.58], [3.65, 11.18, 11.17], [10.81, 9.49, 2.63], [3.61, 3.8, 11.31], [2.69, 9.51, 9.72], [5.72, 10.36, 11.9], [8.78, 9.63, 10.51], [11.35, 0.21, 8.67], [5.95, 3.42, 11.9], [0.33, 2.23, 8.04], [6.55, 0.29, 11.13], [9.13, 0.97, 8.53], [6.22, 4.69, 8.57], [5.83, 1.1, 7.17], [8.9, 1.01, 2.93], [3.17, 8.4, 11.97], [11.94, 0.19, 5.35], [9.65, 9.34, 6.63], [0.86, 3.11, 0.94], [3.88, 4.35, 9.01], [4.79, 9.53, 3.97], [8.52, 11.52, 11.81], [1.79, 5.73, 12.14], [7.17, 10.83, 1.51], [5.6, 3.33, 4.68], [8.51, 7.7, 3.23], [0.5, 9.12, 8.81], [8.98, 2.67, 6.81], [0.42, 0.59, 3.02], [12.07, 11.73, 10.87], [5.79, 1.09, 3.97], [7.05, 9.47, 3.39], [4.04, 11.76, 4.27], [6.98, 0.07, 8.88], [4.45, 4.93, 1.48], [6.23, 10.07, 8.46], [6.59, 8.86, 10.39], [0.32, 8.09, 0.56], [4.62, 8.48, 6.13], [7.63, 3.95, 10.34], [10.88, 2.85, 11.91], [11.63, 10.61, 7.14], [7.39, 0.3, 5.49], [10.65, 11.81, 2.16], [7.11, 6.22, 1.14], [9.18, 5.35, 11.31], [1.36, 3.15, 4.18], [9.63, 1.29, 5.09], [9.65, 2.8, 9.84], [9.76, 7.66, 0.47], [2.41, 11.61, 2.51], [10.41, 0.54, 0.07], [11.65, 9.36, 10.95], [10.7, 3.76, 7.95]]}}, "density": {"method": "It's an input.", "g_per_cm3": 1.97}, "pressure": {"method": "The static pressure at that density, in r²SCAN+rVV10 by our DFT code.", "known_error": "It was within 1.5 GPa of VASP's in 19 films. It depends on the quench, and isn't a prediction of a deposited film's stress.", "gpa": -0.4}, "thermal_conductivity": {"method": "Calculated by the harmonic theory of Allen and Feldman, in r²SCAN+rVV10 without spin, by our plane-wave PAW DFT code. That relaxed the cell's atoms again at its volume, to 0.003 eV/Å, and found its force constants by perturbation theory, at 500 eV and the k-point (¼, ¼, ¼). They were interpolated to 4×4×4 wavevectors. The long-ranged forces of the Born charges are left out in this cell, and the levels there are smeared by 0.05 eV. A mode's diffusivity sums its couplings to the others by the heat flux, and we gave that sum's delta function a Gaussian's standard deviation of 1.2 meV, which is four spacings of the lower half of the modes. The modes have Bose–Einstein statistics, and the structure is frozen at every temperature. Anharmonicity, the long free paths of sound waves, any electrons' heat and a film's interfaces are left out.", "known_error": "It failed its check, and can read far too low. For 17 films of silicon nitride, silicon and carbon at room temperature, it gave a median 0.7 of the measured value, and 0.4 to 1.0 for eight in ten. It told them apart no better than one constant does. Hydrogenated silicon came out at a third of the measured value, and a bulk diamond-like carbon at under a tenth. Three carbon films read 0.8 to 1.5 at room temperature, and 0.4 to 0.9 at 100 K.", "at_300_k_w_per_m_k": 0.522, "along_x_y_and_z_at_300_k_w_per_m_k": [0.66, 0.462, 0.445], "by_temperature_w_per_m_k": {"100 K": 0.302, "150 K": 0.4, "200 K": 0.46, "250 K": 0.497, "300 K": 0.522, "400 K": 0.551, "500 K": 0.567, "600 K": 0.576}, "notes_on_the_results": {"cautions": ["Its response to a field was very uneven, or off by over 10% by the program's estimate, so it was run again without the field."]}}, "run_times": ["r²SCAN+rVV10 relaxation, perturbation theory with a field and Allen–Feldman sums in our DFT code (124 atoms): 2,724 s on 16 vCPUs (AMD EPYC).", "r²SCAN+rVV10 relaxation, perturbation theory and Allen–Feldman sums in our DFT code (124 atoms): 1,691 s on 16 vCPUs (AMD EPYC)."]}